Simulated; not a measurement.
{"material": "amorphous Sn₃₁Zn₃₀In₂₆Ga₁₃ oxide", "family": "amorphous oxide semiconductors", "design": {"base": "Zn", "second": "Ga", "second_percent": 13, "third": "Sn", "third_percent": 31, "fourth": "In", "fourth_percent": 26}, "nominal_atomic_percent": {"Ga": 5.19, "In": 10.38, "O": 60.08, "Sn": 12.38, "Zn": 11.98}, "method": "One cell of this glass, which learned potentials quenched from the melt and DFT then relaxed. One cell's values scatter about the glass's. Springs kept the hot anions from pairing. So fast a quench leaves more disorder than a real glass has, and the composition may really crystallise or unmix. VASP then calculated the cells in r²SCAN+rVV10 at one k-point, without spin. A cell counts as relaxed if no force is over 0.15 eV/Å. A learned potential proposes how the ions follow a strain or a field, and directions in which it slides are pinned. That can leave one cell's modulus a fifth too high. The moduli are Voigt's averages, an upper bound. Neighbours are counted within 1.32 times the cation's usual distance to its three nearest anions, and their means are over the cations. The mean bond length averages each kind of bond's median. The formation energy is from the elements' crystals and molecules, whose runs had their own cutoff and k-meshes, with no correction. The electrons' responses are plain r²SCAN's. ε∞ is from our DFT code, by perturbation theory on a 3×3×3 mesh, with the cells as VASP had relaxed them. The ions' part of κ is VASP's, with Born charges from a finite field at one k-point. The spectrum is VASP's, of independent electrons on a 3×3×3 mesh, with the empty bands raised by HSE06's shift. Tauc's line is fitted where α is 30,000 to 200,000 per cm, and no gap is given where it ends well below the cells' lowest transitions. The index is at 633 nm, from our DFT code's ε∞, with that spectrum's dispersion.", "check_against_measurements": {"summary": "Against measurements on dense films and bulk glasses of oxides and oxynitrides, this method's mean error, and its root-mean-square error in a change, were: density 1% low and 5% (45 cases); Young's modulus 18% low and 21% (29 cases); index 1% high and 3% (34 cases); dielectric constant κ 3% low and 37% (76 cases); Tauc gap 13% low and 23% (31 cases, and 1 with no value). Over amorphous materials of all sorts, they were 1% high and 2% for 50 bond lengths, and 1% high and 13% for 53 coordination numbers. No formation energy or thermal conductivity was compared. Those cases had ε∞ from VASP's finite field at one k-point, so the index and κ with our DFT code's ε∞ haven't been compared with measurements.", "properties": {"density": {"bar": "met", "least_change_taken_as_resolved": "12%"}, "Young's modulus": {"bar": "missed, with an error in a change of 21% (23% among films), against a bar of 11% and 64% for predicting no change", "least_change_taken_as_resolved": "26%"}, "refractive index": {"bar": "missed, with an error in a change of 4.1% among films, against a bar of 3.5% and 19% for predicting no change", "least_change_taken_as_resolved": "7%"}, "dielectric constant κ": {"bar": "missed, with an error in a change of 37% (45% among films), against a bar of 15% and 90% for predicting no change", "least_change_taken_as_resolved": "57%"}, "mean bond length": {"bar": "missed, with an error in a change of 2.7% among films, against a bar of 2% and 22% for predicting no change", "least_change_taken_as_resolved": "4%"}, "mean coordination number": {"bar": "missed, with an error in a change of 13% (15% among films), against a bar of 10% and 69% for predicting no change", "least_change_taken_as_resolved": "17%"}}}, "atoms_in_the_cell": {"Ga": 5, "In": 11, "O": 60, "Sn": 12, "Zn": 12}, "density_g_per_cm3": 6.336, "youngs_modulus_gpa": 122.073, "mean_coordination": 5.3, "mean_bond_length_angstrom": 2.076, "formation_energy_ev_per_atom": -1.745, "static_dielectric_constant": 15.914, "refractive_index": 2.136, "bulk_modulus_gpa": 115.011, "shear_modulus_gpa": 46.131, "electronic_dielectric_constant": 4.297, "hse06_gap_between_levels_at_gamma_ev": 2.007, "failures": [], "structure_from_the_learned_potential": {"cubic_cell_side_angstrom": 10.787, "positions_angstrom": {"Ga": [[4.696, 2.004, 7.746], [8.525, 9.041, 5.919], [1.094, 7.142, 3.946], [8.89, 7.438, 2.977], [1.472, 2.482, 2.147]], "In": [[2.216, 0.473, 8.79], [0.561, 8.937, 0.804], [8.026, 0.235, 8.275], [9.94, 4.373, 1.882], [6.303, 5.957, 0.303], [4.903, 10.233, 5.88], [3.213, 9.024, 3.386], [6.907, 6.323, 5.612], [1.924, 5.714, 0.856], [6.356, 7.866, 8.488], [3.131, 8.15, 9.195]], "O": [[2.013, 8.234, 5.209], [10.59, 2.308, 1.248], [3.45, 0.021, 4.47], [0.831, 1.6, 3.618], [10.386, 4.72, 7.936], [7.974, 7.657, 7.125], [9.018, 2.999, 3.226], [7.73, 0.783, 1.837], [5.606, 2.734, 3.083], [1.118, 2.879, 6.175], [4.508, 3.727, 7.016], [3.137, 3.014, 4.445], [9.574, 9.782, 7.435], [6.964, 9.691, 9.756], [9.054, 0.234, 4.55], [10.079, 8.038, 5.344], [9.997, 10.3, 1.74], [10.667, 7.474, 2.58], [7.775, 6.638, 9.737], [7.147, 3.19, 5.093], [5.549, 6.272, 7.114], [5.484, 4.191, 9.822], [2.913, 1.92, 1.249], [0.744, 0.143, 5.996], [1.895, 7.549, 10.753], [4.741, 8.891, 7.489], [9.613, 8.88, 10.396], [5.538, 1.528, 6.019], [7.644, 7.947, 4.396], [1.142, 10.764, 10.517], [7.836, 8.55, 1.88], [0.588, 1.923, 8.657], [4.828, 8.232, 4.603], [3.729, 10.049, 10.024], [7.361, 4.115, 1.058], [4.868, 9.845, 2.003], [1.871, 9.795, 2.162], [1.959, 9.365, 8.008], [5.657, 5.14, 4.236], [0.655, 5.697, 5.004], [3.333, 0.904, 6.99], [5.748, 6.921, 2.083], [3.83, 4.805, 1.273], [8.271, 3.749, 9.181], [2.682, 4.462, 9.589], [8.57, 5.166, 5.998], [1.211, 4.297, 2.551], [8.616, 1.067, 10.13], [4.861, 6.861, 9.707], [8.502, 5.613, 2.95], [10.663, 5.302, 0.232], [2.623, 6.848, 2.885], [8.642, 1.802, 6.904], [5.555, 1.777, 0.47], [0.107, 7.421, 7.818], [6.286, 10.632, 4.086], [3.645, 1.99, 9.289], [6.269, 1.479, 8.7], [7.137, 10.234, 6.485], [2.918, 6.532, 7.669]], "Sn": [[7.115, 2.666, 10.303], [0.654, 9.045, 6.609], [4.281, 5.258, 8.399], [7.231, 3.96, 3.138], [8.33, 10.068, 0.584], [5.023, 3.274, 5.007], [6.182, 8.74, 3.053], [9.67, 1.101, 2.835], [10.218, 6.133, 6.502], [2.183, 1.32, 5.259], [7.454, 1.148, 5.281], [3.963, 3.176, 0.077]], "Zn": [[1.24, 3.743, 8.368], [2.886, 10.734, 0.862], [10.592, 1.356, 10.348], [9.315, 8.088, 8.745], [3.804, 7.523, 6.27], [5.382, 0.118, 10.02], [8.585, 3.701, 7.286], [4.323, 5.889, 2.875], [5.766, 0.894, 2.377], [9.322, 5.337, 9.637], [1.428, 4.025, 4.623], [10.558, 1.588, 6.867]]}}, "structure_relaxed_by_dft": {"cubic_cell_side_angstrom": 10.781, "positions_angstrom": {"Ga": [[4.695, 2.002, 7.74], [8.529, 9.067, 5.876], [1.077, 7.144, 3.944], [8.882, 7.44, 2.95], [1.478, 2.478, 2.161]], "In": [[2.215, 0.472, 8.8], [0.566, 8.94, 0.803], [8.026, 0.237, 8.27], [9.931, 4.36, 1.886], [6.309, 5.965, 0.31], [4.905, 10.222, 5.887], [3.208, 9.013, 3.393], [6.881, 6.349, 5.6], [1.916, 5.708, 0.84], [6.368, 7.855, 8.489], [3.143, 8.141, 9.19]], "O": [[2.019, 8.237, 5.213], [10.58, 2.301, 1.264], [3.457, 0.017, 4.47], [0.827, 1.589, 3.635], [10.358, 4.712, 7.899], [7.981, 7.664, 7.094], [9.001, 2.98, 3.244], [7.729, 0.792, 1.845], [5.603, 2.741, 3.083], [1.138, 2.889, 6.196], [4.491, 3.728, 7.008], [3.131, 3.003, 4.439], [9.572, 9.783, 7.424], [6.958, 9.687, 9.743], [9.032, 0.189, 4.558], [10.093, 8.046, 5.307], [9.974, 10.255, 1.783], [10.663, 7.452, 2.544], [7.788, 6.642, 9.732], [7.138, 3.191, 5.098], [5.597, 6.235, 7.159], [5.486, 4.185, 9.826], [2.92, 1.911, 1.256], [0.739, 0.148, 5.999], [1.9, 7.548, 10.747], [4.749, 8.864, 7.484], [9.613, 8.891, 10.383], [5.527, 1.529, 6.006], [7.647, 7.957, 4.375], [1.133, 10.762, 10.523], [7.809, 8.537, 1.842], [0.597, 1.929, 8.656], [4.835, 8.216, 4.61], [3.729, 10.033, 10.022], [7.376, 4.112, 1.064], [4.851, 9.838, 1.999], [1.862, 9.792, 2.18], [1.966, 9.357, 8.007], [5.633, 5.146, 4.251], [0.656, 5.695, 5.009], [3.329, 0.89, 6.991], [5.746, 6.91, 2.094], [3.819, 4.8, 1.279], [8.245, 3.754, 9.151], [2.682, 4.45, 9.573], [8.542, 5.171, 5.944], [1.208, 4.301, 2.552], [8.608, 1.077, 10.13], [4.861, 6.855, 9.719], [8.498, 5.607, 2.952], [10.663, 5.274, 0.225], [2.621, 6.848, 2.892], [8.635, 1.801, 6.887], [5.556, 1.778, 0.474], [0.104, 7.413, 7.8], [6.287, 10.619, 4.076], [3.656, 1.973, 9.298], [6.277, 1.487, 8.69], [7.121, 10.235, 6.487], [2.92, 6.516, 7.659]], "Sn": [[7.111, 2.675, 10.298], [0.655, 9.043, 6.609], [4.287, 5.253, 8.398], [7.229, 3.965, 3.148], [8.326, 10.071, 0.583], [5.013, 3.28, 5.007], [6.177, 8.736, 3.045], [9.665, 1.085, 2.848], [10.179, 6.139, 6.479], [2.183, 1.314, 5.265], [7.445, 1.15, 5.277], [3.959, 3.177, 0.083]], "Zn": [[1.25, 3.747, 8.3], [2.904, 10.718, 0.878], [10.588, 1.38, 10.339], [9.308, 8.082, 8.741], [3.77, 7.523, 6.255], [5.373, 0.128, 10.007], [8.55, 3.713, 7.251], [4.306, 5.876, 2.884], [5.752, 0.898, 2.376], [9.334, 5.315, 9.613], [1.43, 4.028, 4.621], [10.549, 1.594, 6.882]]}}, "run_times": ["r²SCAN response to a field in our DFT code, 4 runs (98 to 103 atoms): 27 to 31 s each on one H100."]}